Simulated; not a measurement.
{"formula": "CoRe2O8", "space_group": "P-3m1", "property": "Bader charges", "method": {"name": "r²SCAN+U+rVV10 (U = 2.3 eV on Co), with Bader's analysis of the density", "program": "our DFT code", "known_error": "In our tests on over 100 crystals, our DFT code's and VASP's mean charges of an element differed by 0.01 e in the median, and by about 0.3 e at most, in perchlorates, where our DFT code's match a calculation with all the electrons."}, "notes": ["Sites are numbered by element in the order of the structure's list, and are given only where an element's atoms differ by 0.05 e or more.", "A Bader charge is not an oxidation state: in a salt it's usually smaller, and in an alloy it also counts how the atoms share the space.", "Our own script averages the atoms' charges, and gives any maximum of the density on a bond between two like atoms of a non-metal or metalloid to those atoms.", "The values leave out spin–orbit coupling.", "The remaining notes are on the crystal's structure and ground state.", "In our tests on oxides, the gap in r²SCAN with a U missed measured ones by 0.5 eV on average, and was about as often too wide as too narrow.", "r²SCAN+U+rVV10 can choose the wrong magnetic order, or give one to a crystal that really has none."], "caution": "The crystal's structure or ground state is in some doubt; see the notes after the results.", "structure": {"cell": {"a": 5.749, "c": 5.901}, "sites": [["Co", "1a", 0, 0, 0], ["Re", "2d", "1/3", "2/3", 0.291], ["O", "2d", "1/3", "2/3", 0.581], ["O", "6i", 0.1692, 0.8308, 0.195]], "relaxed_in": "r²SCAN+U+rVV10 (U = 2.3 eV on Co)", "starting_structure": "a calculated one from the Materials Project"}, "values": {"mean_charges_e": {"Co": 1.59, "Re": 2.97, "O": -0.94}, "charges_of_unlike_sites_e": {"O1": -0.87, "O2": -0.96}, "mean_basin_volumes_Å3": {"Co": 8.8, "Re": 11.6, "O": 16.8}}, "ground_state": {"method": "r²SCAN+U+rVV10", "program": "our DFT code", "energy_above_hull_meV_per_atom": 0, "magnetic_order": "ferromagnetic", "kind_of_order_is_decided_in_this_method": false}, "notes_on_the_results": {"notes": ["The remaining notes are on the crystal's structure and ground state.", "The magnetic order is undecided, since the lowest states are too close to rank with confidence.", "The gap depends on the order: in r²SCAN+U+rVV10 and on the same k-points, another state, with opposed spins and no net moment, has a gap that is 0.07 eV wider."]}, "run_times": {"this_property": ["Our DFT code, r²SCAN+U+rVV10 single point with Bader charges (11 atoms, 384 k-points, spin-polarised): 18 s on 16 vCPUs (AMD EPYC)."]}}